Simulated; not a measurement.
{"formula": "LaYSeS", "space_group": "R3m", "property": "orbital make-up of the electronic states", "method": {"name": "r²SCAN, with Löwdin's projections of the states", "program": "our DFT code", "known_error": "In our tests on 61 crystals, our DFT code and VASP agreed within 0.05 eV on a centre and 1 point on a share nine times in ten, but another choice of orbitals often changes a share by 10 to 60% of itself, and typically moves a centre by 0.1 eV, or by 0.3 for an early metal's d and 0.7 for a metal's p."}, "notes": ["Our DFT code projects the states on free atoms' orbitals, made orthogonal by Löwdin's method, and our own script averages over energy, so counts and shares are approximate.", "A shell's centre is the mean energy of the middle 80% of its filled states, over all its element's atoms, and its marks are the means around their 10% and 90% points. Its count includes its share of the bonds, so a formally empty shell has one too.", "Energies are from the Fermi level, and states are counted down to −12 eV, or −17 for La 5d, Y 4d, Se 4p and S 3p. A shell may have gaps between its marks, so its centre is a mean and needn't be a level. Weight in a distant band can pull a mark far out, and the centre too.", "Densities of states are of both spins, and are converged to about 5%, except beside narrow peaks and in dips. Those at the Fermi level are averaged over about 0.1 eV, so beside a steep edge they take in its tail.", "The rest of the states lies in shells that aren't named, such as most elements' outer s, or in no orbital, as between the atoms. Most metals' empty p shells aren't projected on, so their neighbours' counts and shares take in part of that weight.", "The d shells of La and Y are wide enough to take in part of the neighbours' states, so their weight in the filled states and at the Fermi level can be too high.", "The f shell of La is empty in the free atom, so its count is mixed in from other states, and its weight in the filled states and at the Fermi level depends much on the projection.", "These states are calculated without spin–orbit coupling, which would split Se 4p."], "structure": {"cell": {"a": 4.079, "c": 20.566}, "sites": [["La", "3a", 0, 0, 0], ["Y", "3a", 0, 0, 0.4848], ["Se", "3a", 0, 0, 0.2362], ["S", "3a", 0, 0, 0.75]], "relaxed_in": "r²SCAN", "starting_structure": "a calculated one from the Alexandria database"}, "values": {"filled_shells": {"La 5d": {"electrons_per_atom": 2.2, "centre_eV": null, "lower_mark_eV": null, "upper_mark_eV": -0.3}, "La 4f": {"electrons_per_atom": 0.2, "centre_eV": -2.33, "lower_mark_eV": -5.3, "upper_mark_eV": -0.1}, "Y 4d": {"electrons_per_atom": 2.1, "centre_eV": null, "lower_mark_eV": null, "upper_mark_eV": -0.4}, "Se 4p": {"electrons_per_atom": 4.6, "centre_eV": -4.54, "lower_mark_eV": -5.8, "upper_mark_eV": -3.8}, "S 3p": {"electrons_per_atom": 4.5, "centre_eV": -5.23, "lower_mark_eV": -6.1, "upper_mark_eV": -4.2}}, "states_at_the_fermi_level_per_eV_per_atom": 0.4, "mean_states_per_eV_per_atom_in_ranges_from_the_fermi_level": {"−1.5 to 0 eV": 0.31, "−0.3 to 0 eV": 0.4, "0 to 0.3 eV": 0.44, "0 to 1.5 eV": 0.83}, "shares_at_the_fermi_level_percent": {"La 5d": 44, "Y 4d": 32, "La 4f": 10, "Se 4p": 4, "S 3p": 3, "the rest": 7}, "states_at_the_fermi_level_per_eV_per_atom_of_its_element": {"La 5d": 0.71, "La 4f": 0.16, "Y 4d": 0.52, "Se 4p": 0.06, "S 3p": 0.046}}, "ground_state": {"method": "r²SCAN", "program": "our DFT code", "energy_above_hull_meV_per_atom": 6, "magnetic_order": "none"}, "notes_on_the_results": {"notes": ["Part of La 5d lies far down, among the s bands, which pull its lower mark down to −9.8 eV, and can pull its centre too, which comes out at −3.31 eV, so neither is given as a value.", "Part of Y 4d lies far down, among the s bands, which pull its lower mark down to −10.6 eV, and can pull its centre too, which comes out at −3.86 eV, so neither is given as a value.", "Within 1.5 eV of the Fermi level the density of states, per eV and atom and averaged over about 0.1 eV, is highest (2.35) at the upper end of that range. Within 1.5 eV of the Fermi level it is lowest (0.14) at the lower end of that range."]}, "run_times": {"this_property": ["Our DFT code, r²SCAN single point with density of states (4 atoms, 10×10×10 k-mesh, 19×19×19 k-mesh for the density of states): 19 s on 16 vCPUs (AMD EPYC)."]}}